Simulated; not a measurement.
{"series": "added X (0.9 per nm², or 1/16 for each (1×1) cell of the unreconstructed face), on bare Ir(100)", "what_changes": "the halogen X", "about": "These values are gathered from the members' own records, and the series may have further members that aren't given here. A pair of members is compared in the methods that have both. The methods disagree on it if two put it in opposite orders, each by more than any stated margin, and it's otherwise too close to tell if one is within that margin. Signs are counted likewise. A percentage is null where the mean size is within the margin. Agreement between methods doesn't show that they're right.", "quantities": [{"quantity": "the mean energy of 1/2 X₂(g) → X(surface), in eV", "methods_and_checks": ["r²SCAN+rVV10, on the lowest structures that a search on learned potentials and DFT's relaxations found. A mean or a change counts from the starting surface. RPBE and rev-vdW-DF2 are single points on the r²SCAN+rVV10 structures and lattice, and of those only rev-vdW-DF2 has dispersion. The cell keeps the untreated lattice, so a modified layer can be strained. Energies have no zero-point, thermal or spin–orbit terms, and none is a barrier. Against measurements, r²SCAN+rVV10 overbound atoms on metals by a mean 12% of their bonds (28% for halogens), where RPBE erred by 5%, and its shifts of levels were off by 38%. Both missed our marks."], "members": [{"member": "F", "note": "The added atoms lie on the surface, and break none of its back bonds.", "r²SCAN+rVV10": -2.97, "RPBE": -2.35, "rev-vdW-DF2": -2.69}, {"member": "Cl", "note": "The added atoms lie on the surface, and break none of its back bonds.", "r²SCAN+rVV10": -2.35, "RPBE": -1.62, "rev-vdW-DF2": -2.07}, {"member": "Br", "note": "The added atoms lie on the surface, and break none of its back bonds.", "r²SCAN+rVV10": -2.35, "RPBE": -1.47, "rev-vdW-DF2": -2.03}, {"member": "I", "note": "The added atoms lie on the surface, and break none of its back bonds.", "r²SCAN+rVV10": -2.79, "RPBE": -1.8, "rev-vdW-DF2": -2.43}], "agreement": {"margin": 0.03, "all methods": {"on_each_member's_sign": {"agree": 4, "disagree": 0}, "on_each_pair's_order": {"agree": 5, "disagree": 0, "too_close_to_tell": 1}}, "RPBE against r²SCAN+rVV10": {"on_each_member's_sign": {"agree": 4, "disagree": 0}, "on_each_pair's_order": {"agree": 5, "disagree": 0, "too_close_to_tell": 1}, "mean_difference": 0.805, "mean_absolute_difference_as_percent_of_the_mean_size": 30.8, "mean_absolute_difference_in_changes_between_members_as_percent_of_their_mean_size": 54.8}, "rev-vdW-DF2 against r²SCAN+rVV10": {"on_each_member's_sign": {"agree": 4, "disagree": 0}, "on_each_pair's_order": {"agree": 5, "disagree": 0, "too_close_to_tell": 1}, "mean_difference": 0.31, "mean_absolute_difference_as_percent_of_the_mean_size": 11.9, "mean_absolute_difference_in_changes_between_members_as_percent_of_their_mean_size": 12.2}}}, {"quantity": "the change of the work function, in eV", "methods_and_checks": ["r²SCAN+rVV10, on the lowest structures that a search on learned potentials and DFT's relaxations found. A mean or a change counts from the starting surface. RPBE and rev-vdW-DF2 are single points on the r²SCAN+rVV10 structures and lattice, and of those only rev-vdW-DF2 has dispersion. The cell keeps the untreated lattice, so a modified layer can be strained. Energies have no zero-point, thermal or spin–orbit terms, and none is a barrier. Against measurements, r²SCAN+rVV10 overbound atoms on metals by a mean 12% of their bonds (28% for halogens), where RPBE erred by 5%, and its shifts of levels were off by 38%. Both missed our marks."], "members": [{"member": "F", "r²SCAN+rVV10": 0.09, "RPBE": 0.09, "rev-vdW-DF2": 0.09}, {"member": "Cl", "r²SCAN+rVV10": -0.08, "RPBE": -0.07, "rev-vdW-DF2": -0.08}, {"member": "Br", "r²SCAN+rVV10": -0.32, "RPBE": -0.3, "rev-vdW-DF2": -0.32}, {"member": "I", "r²SCAN+rVV10": -0.51, "RPBE": -0.49, "rev-vdW-DF2": -0.52}], "agreement": {"margin": 0.03, "all methods": {"on_each_member's_sign": {"agree": 4, "disagree": 0}, "on_each_pair's_order": {"agree": 6, "disagree": 0}}, "RPBE against r²SCAN+rVV10": {"on_each_member's_sign": {"agree": 4, "disagree": 0}, "on_each_pair's_order": {"agree": 6, "disagree": 0}, "mean_difference": 0.0125, "mean_absolute_difference_as_percent_of_the_mean_size": 5.0, "mean_absolute_difference_in_changes_between_members_as_percent_of_their_mean_size": 3.4}, "rev-vdW-DF2 against r²SCAN+rVV10": {"on_each_member's_sign": {"agree": 4, "disagree": 0}, "on_each_pair's_order": {"agree": 6, "disagree": 0}, "mean_difference": -0.0025, "mean_absolute_difference_as_percent_of_the_mean_size": 1.0, "mean_absolute_difference_in_changes_between_members_as_percent_of_their_mean_size": 1.5}}}, {"quantity": "the energy to take off Ir(g), in eV", "methods_and_checks": ["r²SCAN+rVV10. Each value is one local removal from the lowest structure that a search found, with ligands from within 5 Å. What stays behind was only relaxed, so a value is an upper bound, and can jump by several eV between members with the atom that was within reach and how well its hole heals. All the methods share those structures, so their agreement doesn't make such a jump a trend in etching. None has been checked against a measurement. RPBE and rev-vdW-DF2 are single points on the r²SCAN+rVV10 structures and lattice, and of those only rev-vdW-DF2 has dispersion. The cell keeps the untreated lattice, so a modified layer can be strained. Energies have no zero-point, thermal or spin–orbit terms, and none is a barrier."], "members": [{"member": "F", "note": "Bonds cut: 8 Ir–Ir and 1 Ir–F.", "r²SCAN+rVV10": 8.24, "RPBE": 6.82, "rev-vdW-DF2": 8.27}, {"member": "Cl", "note": "Bonds cut: 8 Ir–Ir and 1 Ir–Cl.", "r²SCAN+rVV10": 7.99, "RPBE": 6.83, "rev-vdW-DF2": 8.13}, {"member": "Br", "note": "Bonds cut: 8 Ir–Ir and 1 Ir–Br.", "r²SCAN+rVV10": 7.92, "RPBE": 6.66, "rev-vdW-DF2": 8.03}, {"member": "I", "note": "Bonds cut: 8 Ir–Ir and 1 Ir–I.", "r²SCAN+rVV10": 8.11, "RPBE": 6.85, "rev-vdW-DF2": 8.21}], "agreement": {"margin": 0.03, "all methods": {"on_each_member's_sign": {"agree": 4, "disagree": 0}, "on_each_pair's_order": {"agree": 3, "disagree": 0, "too_close_to_tell": 3}}, "RPBE against r²SCAN+rVV10": {"on_each_member's_sign": {"agree": 4, "disagree": 0}, "on_each_pair's_order": {"agree": 3, "disagree": 0, "too_close_to_tell": 3}, "mean_difference": -1.27, "mean_absolute_difference_as_percent_of_the_mean_size": 15.8, "mean_absolute_difference_in_changes_between_members_as_percent_of_their_mean_size": 72.2}, "rev-vdW-DF2 against r²SCAN+rVV10": {"on_each_member's_sign": {"agree": 4, "disagree": 0}, "on_each_pair's_order": {"agree": 6, "disagree": 0}, "mean_difference": 0.095, "mean_absolute_difference_as_percent_of_the_mean_size": 1.2, "mean_absolute_difference_in_changes_between_members_as_percent_of_their_mean_size": 31.5}}}]}